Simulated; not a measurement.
{"formula": "Cr3Ga4", "space_group": "C2/m", "property": "orbital make-up of the electronic states", "method": {"name": "r²SCAN, with Löwdin's projections of the states", "program": "our DFT code", "known_error": "In our tests on 61 crystals, our DFT code and VASP agreed within 0.05 eV on a centre and 1 point on a share nine times in ten, but another choice of orbitals often changes a share by 10 to 60% of itself, and typically moves a centre by 0.1 eV, or by 0.3 for an early metal's d and 0.7 for a metal's p."}, "notes": ["Our DFT code projects the states on free atoms' orbitals, made orthogonal by Löwdin's method, and our own script averages over energy, so counts and shares are approximate.", "A shell's centre is the mean energy of the middle 80% of its filled states, over all its element's atoms, and its marks are the means around their 10% and 90% points. Its count includes its share of the bonds, so a formally empty shell has one too.", "Energies are from the Fermi level, and states are counted down to −17 eV. A shell may have gaps between its marks, so its centre is a mean and needn't be a level. Weight in a distant band can pull a mark far out, and the centre too.", "Densities of states are of both spins, and are converged to about 5%, except beside narrow peaks and in dips. Those at the Fermi level are averaged over about 0.1 eV, so beside a steep edge they take in its tail.", "The rest of the states lies in shells that aren't named, such as most elements' outer s, or in no orbital, as between the atoms. Most metals' empty p shells aren't projected on, so their neighbours' counts and shares take in part of that weight.", "The remaining notes are on the crystal's structure and ground state.", "r²SCAN puts the magnetic metals Cr, Fe and Co too low in energy beside many of their compounds, so one that has been made can seem unstable, most of all where that element is among its competing phases.", "r²SCAN can give a metal moments that are too large, or that the real one lacks, and can choose the wrong order.", "r²SCAN's large moments on Cr made several metals' volumes over 5% too large in our tests."], "caution": "The crystal's structure or ground state is in some doubt; see the notes after the results.", "values": {"filled_shells": {"Cr 3d": {"electrons_per_atom": 5.0, "centre_eV": -2.52, "lower_mark_eV": -4.6, "upper_mark_eV": -1.1}, "Ga 4s": {"electrons_per_atom": 1.1, "centre_eV": -6.68, "lower_mark_eV": -9.9, "upper_mark_eV": -2.3}, "Ga 4p": {"electrons_per_atom": 2.2, "centre_eV": -3.8, "lower_mark_eV": -8.4, "upper_mark_eV": -1.1}}, "states_at_the_fermi_level_per_eV_per_atom": 0.38, "mean_states_per_eV_per_atom_in_ranges_from_the_fermi_level": {"−1.5 to 0 eV": 0.35, "−0.3 to 0 eV": 0.37, "0 to 0.3 eV": 0.39, "0 to 1.5 eV": 0.73}, "shares_at_the_fermi_level_percent": {"Cr 3d": 60, "Ga 4p": 27, "Ga 4s": 10, "the rest": 3}, "states_at_the_fermi_level_per_eV_per_atom_of_its_element": {"Cr 3d": 0.53, "Ga 4s": 0.066, "Ga 4p": 0.17}}, "structure": {"cell": {"a": 10.493, "b": 7.911, "c": 8.192, "beta": 106.8}, "sites": [["Cr", "2a", 0, 0, 0], ["Cr", "4i", 0.2344, 0, 0.6443], ["Cr", "4i", 0.5073, 0, 0.6925], ["Cr", "8j", 0.1373, 0.2014, 0.8401], ["Ga", "4i", 0.0494, 0, 0.3497], ["Ga", "4i", 0.2572, 0, 0.1025], ["Ga", "8j", 0.1077, 0.2853, 0.1488], ["Ga", "8j", 0.1408, 0.2989, 0.5335]], "relaxed_in": "r²SCAN", "starting_structure": "a measured one from the Crystallography Open Database"}, "ground_state": {"method": "r²SCAN", "program": "our DFT code", "energy_above_hull_meV_per_atom": 49, "magnetic_order": "antiferromagnetic"}, "notes_on_the_results": {"notes": ["Within 1.5 eV of the Fermi level the density of states, per eV and atom and averaged over about 0.1 eV, is highest (0.94) at +1.20 eV. Within 1.5 eV of the Fermi level it is lowest (0.21) at −0.70 eV.", "The remaining notes are on the crystal's structure and ground state.", "Its volume ends 7% larger than in the measured structure from which it began, which is beyond the usual error."]}, "run_times": {"this_property": ["Our DFT code, r²SCAN single point with density of states (42 atoms, 100 k-points, 700-point k-mesh for the density of states, spin-polarised): 15 min on 16 vCPUs (AMD EPYC)."]}}